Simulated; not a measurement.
{"formula": "Li4Y3ScTe8", "space_group": "R-3m", "property": "Bader charges", "method": {"name": "r²SCAN+rVV10, with Bader's analysis of the density", "program": "our DFT code", "known_error": "In our tests on over 100 crystals, our DFT code's and VASP's mean charges of an element differed by 0.01 e in the median, and by about 0.3 e at most, in perchlorates, where our DFT code's match a calculation with all the electrons."}, "notes": ["A Bader charge is not an oxidation state: in a salt it's usually smaller, and in an alloy it also counts how the atoms share the space.", "Our own script averages the atoms' charges, and gives any maximum of the density on a bond between two like atoms of a non-metal or metalloid to those atoms.", "The values leave out spin–orbit coupling.", "The remaining notes are on the crystal's structure and ground state.", "Without spin–orbit coupling, a narrow gap in r²SCAN+rVV10 of a compound of Sb, Te, Hg or Tl can be too wide as well as too narrow.", "With spin–orbit coupling a gap in r²SCAN+rVV10 is usually too narrow, so it needn't be nearer the real one than the gap without."], "structure": {"cell": {"a": 8.568, "c": 20.997}, "sites": [["Li", "3a", 0, 0, 0], ["Li", "9e", 0.5, 0, 0], ["Y", "9d", 0.5, 0, 0.5], ["Sc", "3b", 0, 0, 0.5], ["Te", "6c", 0, 0, 0.2524], ["Te", "18h", 0.1616, 0.8384, 0.5835]], "relaxed_in": "r²SCAN+rVV10", "starting_structure": "a calculated one from the Alexandria database"}, "values": {"mean_charges_e": {"Li": 0.9, "Y": 1.86, "Sc": 1.72, "Te": -1.37}, "mean_basin_volumes_Å3": {"Li": 4.3, "Y": 16.1, "Sc": 12.1, "Te": 45.9}}, "ground_state": {"method": "r²SCAN+rVV10", "program": "our DFT code", "energy_above_hull_meV_per_atom": 10, "magnetic_order": "none"}, "run_times": {"this_property": ["Our DFT code, r²SCAN+rVV10 single point with Bader charges (16 atoms, 108 k-points): 61 s on 4 vCPUs (Intel Xeon)."]}}